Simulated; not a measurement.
{"formula": "C16H12N2O4S", "space_group": "P-1", "property": "electric field gradients and quadrupole couplings", "method": {"name": "r²SCAN+rVV10", "program": "dft", "known_error": "In our tests on 74 crystals, 83 quadrupole couplings of various elements lay typically 10% from the measured ones, and within 25% four times in five, though small ones can be far off."}, "notes": ["The gradients are for atoms at rest. Vzz is the tensor's principal value of largest size. A coupling is the size of eQVzz/h, for the isotope's tabulated quadrupole moment Q (Stone, IAEA, INDC(NDS)-0833, 2021). A site's number counts its element's sites in the structure's order.", "Our tests had no ²H, and no ¹⁴N in a molecule. Where water or a CH₃, NH₃ or NH₄ group turns, a measured coupling is an average, and can be far smaller.", "The remaining notes are on the crystal's structure and ground state.", "In a crystal of molecules, the gap in r²SCAN+rVV10 was typically 35 to 45% narrower than by G₀W₀ in our tests."], "caution": "Some of these results are doubtful; see the notes after them.", "structure": {"cell": {"a": 4.787, "b": 11.511, "c": 13.267, "alpha": 106.44, "beta": 99.32, "gamma": 99.31}, "sites": [["C", "2i", 0.039, 0.1986, 0.1993], ["C", "2i", 0.0425, 0.2488, 0.8666], ["C", "2i", 0.108, 0.2156, 0.7608], ["C", "2i", 0.1372, 0.6628, 0.1046], ["C", "2i", 0.1526, 0.1622, 0.291], ["C", "2i", 0.156, 0.1929, 0.9425], ["C", "2i", 0.1852, 0.6489, 0.2881], ["C", "2i", 0.2319, 0.1271, 0.4671], ["C", "2i", 0.2451, 0.6092, 0.1862], ["C", "2i", 0.2913, 0.6024, 0.3691], ["C", "2i", 0.3222, 0.077, 0.2957], ["C", "2i", 0.3192, 0.0927, 0.92], ["C", "2i", 0.3652, 0.0564, 0.396], ["C", "2i", 0.4197, 0.5224, 0.166], ["C", "2i", 0.4706, 0.5234, 0.7539], ["C", "2i", 0.4634, 0.5165, 0.3475], ["H", "2i", 0.026, 0.7024, 0.9481], ["H", "2i", 0.2313, 0.1327, 0.5499], ["H", "2i", 0.2481, 0.0356, 0.8362], ["H", "2i", 0.2409, 0.6356, 0.4474], ["H", "2i", 0.2896, 0.0375, 0.9736], ["H", "2i", 0.3307, 0.5885, 0.7689], ["H", "2i", 0.4203, 0.1963, 0.1442], ["H", "2i", 0.4044, 0.0281, 0.2285], ["H", "2i", 0.4495, 0.5193, 0.5896], ["H", "2i", 0.4701, 0.4933, 0.0871], ["H", "2i", 0.4495, 0.8668, 0.0658], ["H", "2i", 0.4891, -0.0087, 0.4135], ["O", "2i", 0.0221, 0.7353, 0.3137], ["O", "2i", 0.1915, 0.7663, 0.8128], ["O", "2i", 0.206, 0.633, 0.0148], ["O", "2i", 0.2669, 0.1478, 0.7281], ["N", "2i", 0.105, 0.232, 0.0401], ["N", "2i", 0.2003, 0.1876, 0.1222], ["S", "2i", 0.0488, 0.2166, 0.4109]], "relaxed_in": "r²SCAN+rVV10", "starting_structure": "a measured one from the Crystallography Open Database"}, "values": {"sites": {"C1": {"Vzz_1e21_V_per_m2": 3.09, "asymmetry": 0.67}, "C2": {"Vzz_1e21_V_per_m2": 0.72, "asymmetry": 0.65}, "C3": {"Vzz_1e21_V_per_m2": -3.53, "asymmetry": 0.36}, "C4": {"Vzz_1e21_V_per_m2": 3.95, "asymmetry": 0.38}, "C5": {"Vzz_1e21_V_per_m2": 1.58, "asymmetry": 0.86}, "C6": {"Vzz_1e21_V_per_m2": 3.67, "asymmetry": 0.72}, "C7": {"Vzz_1e21_V_per_m2": -3.84, "asymmetry": 0.3}, "C8": {"Vzz_1e21_V_per_m2": -2.83, "asymmetry": 0.17}, "C9": {"Vzz_1e21_V_per_m2": 1.78, "asymmetry": 0.29}, "C10": {"Vzz_1e21_V_per_m2": 2.2, "asymmetry": 0.33}, "C11": {"Vzz_1e21_V_per_m2": 2.54, "asymmetry": 0.22}, "C12": {"Vzz_1e21_V_per_m2": 1.32, "asymmetry": 0.73}, "C13": {"Vzz_1e21_V_per_m2": 2.21, "asymmetry": 0.23}, "C14": {"Vzz_1e21_V_per_m2": 3.36, "asymmetry": 0.21}, "C15": {"Vzz_1e21_V_per_m2": 2.85, "asymmetry": 0.11}, "C16": {"Vzz_1e21_V_per_m2": 3.2, "asymmetry": 0.15}, "H1": {"Vzz_1e21_V_per_m2": 2.17, "asymmetry": 0.2, "isotope": "2H", "quadrupole_coupling_size_MHz": 0.15, "highest_NQR_line_MHz": 0.12}, "H2": {"Vzz_1e21_V_per_m2": 2.72, "asymmetry": 0.09, "isotope": "2H", "quadrupole_coupling_size_MHz": 0.188, "highest_NQR_line_MHz": 0.145}, "H3": {"Vzz_1e21_V_per_m2": 2.8, "asymmetry": 0.05, "isotope": "2H", "quadrupole_coupling_size_MHz": 0.193, "highest_NQR_line_MHz": 0.148}, "H4": {"Vzz_1e21_V_per_m2": 2.91, "asymmetry": 0.08, "isotope": "2H", "quadrupole_coupling_size_MHz": 0.201, "highest_NQR_line_MHz": 0.154}, "H5": {"Vzz_1e21_V_per_m2": 2.78, "asymmetry": 0.04, "isotope": "2H", "quadrupole_coupling_size_MHz": 0.192, "highest_NQR_line_MHz": 0.146}, "H6": {"Vzz_1e21_V_per_m2": 2.81, "asymmetry": 0.06, "isotope": "2H", "quadrupole_coupling_size_MHz": 0.194, "highest_NQR_line_MHz": 0.148}, "H7": {"Vzz_1e21_V_per_m2": 2.86, "asymmetry": 0.22, "isotope": "2H", "quadrupole_coupling_size_MHz": 0.198, "highest_NQR_line_MHz": 0.159}, "H8": {"Vzz_1e21_V_per_m2": 2.96, "asymmetry": 0.05, "isotope": "2H", "quadrupole_coupling_size_MHz": 0.205, "highest_NQR_line_MHz": 0.156}, "H9": {"Vzz_1e21_V_per_m2": 2.9, "asymmetry": 0.06, "isotope": "2H", "quadrupole_coupling_size_MHz": 0.2, "highest_NQR_line_MHz": 0.153}, "H10": {"Vzz_1e21_V_per_m2": 2.81, "asymmetry": 0.03, "isotope": "2H", "quadrupole_coupling_size_MHz": 0.194, "highest_NQR_line_MHz": 0.147}, "H11": {"Vzz_1e21_V_per_m2": 2.79, "asymmetry": 0.03, "isotope": "2H", "quadrupole_coupling_size_MHz": 0.193, "highest_NQR_line_MHz": 0.146}, "H12": {"Vzz_1e21_V_per_m2": 2.97, "asymmetry": 0.06, "isotope": "2H", "quadrupole_coupling_size_MHz": 0.205, "highest_NQR_line_MHz": 0.157}, "O1": {"Vzz_1e21_V_per_m2": 15.5, "asymmetry": 0.28, "isotope": "17O", "quadrupole_coupling_size_MHz": 9.6, "highest_NQR_line_MHz": 2.84}, "O2": {"Vzz_1e21_V_per_m2": -14.8, "asymmetry": 0.39, "isotope": "17O", "quadrupole_coupling_size_MHz": 9.19, "highest_NQR_line_MHz": 2.68}, "O3": {"Vzz_1e21_V_per_m2": -14.6, "asymmetry": 0.32, "isotope": "17O", "quadrupole_coupling_size_MHz": 9.03, "highest_NQR_line_MHz": 2.66}, "O4": {"Vzz_1e21_V_per_m2": -13.7, "asymmetry": 0.27, "isotope": "17O", "quadrupole_coupling_size_MHz": 8.49, "highest_NQR_line_MHz": 2.51}, "N1": {"Vzz_1e21_V_per_m2": 8.32, "asymmetry": 0.57, "Vzz_axis": "towards a neighbouring N", "isotope": "14N", "quadrupole_coupling_size_MHz": 4.11, "highest_NQR_line_MHz": 3.67}, "N2": {"Vzz_1e21_V_per_m2": -10.1, "asymmetry": 0.83, "Vzz_axis": "at 79° to the line to its nearest atom, an H", "isotope": "14N", "quadrupole_coupling_size_MHz": 4.97, "highest_NQR_line_MHz": 4.76}, "S": {"Vzz_1e21_V_per_m2": 16.1, "asymmetry": 0.44, "isotope": "33S", "quadrupole_coupling_size_MHz": 27.1, "highest_NQR_line_MHz": 14.0}}}, "ground_state": {"method": "r²SCAN+rVV10", "program": "dft", "energy_above_hull_meV_per_atom": 248, "magnetic_order": "none"}, "notes_on_the_results": {"notes": ["By Löwdin's projections, N1's p orbital along the axis of Vzz holds 1.05 electrons, and the two across it 1.42 each on average; N2's p orbital along the axis of Vzz holds 1.63 electrons, and the two across it 1.17 each on average. These counts move charge from anions to cations, so they compare only between sites with like neighbours, and to about 0.03 electron. In our tests such counts followed large changes of a gradient, but not always those of about 10%.", "Where the asymmetry is near 1, Vzz's sign and axis say little."]}, "run_times": {"this_property": ["r²SCAN+rVV10 single point with electric field gradients (70 atoms, 72 k-points): 61 s on 16 vCPUs (Intel Xeon).", "r²SCAN+rVV10 single point (70 atoms, 72 k-points): 94 s on 16 vCPUs (Intel Xeon).", "Together these used 41 vCPU-minutes."]}}